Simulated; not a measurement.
{"what": "The passage of one Li atom through monolayer h-BN with no defect.", "series": ["Metals through monolayer h-BN with no defect (the metal changes)", "Li through monolayer h-BN with no defect, under biaxial tension (the strain changes)", "Li through openings in monolayer h-BN (the opening changes)", "Li through sheets with no defect (the sheet changes)"], "method": "Plane-wave PAW DFT in our DFT code, with a smooth cutoff about 510 eV, Gaussian smearing of 0.01 eV, a dipole correction and a search for lower electronic states at each minimum and top. Structures, and every value that names no other method, are from r²SCAN+rVV10 on Γ alone, at its own lattice constant. The values of HSE06+rVV10, rev-vdW-DF2, RPBE are single points at those structures, and not their own minima or saddles. HSE06's rVV10 has our DFT code's own fitted damping. RPBE has no dispersion. The periodic cell is neutral, with one guest, and the sheet free-standing, with no substrate, metal film or field. Energies are static, with no zero-point or thermal terms, and with collinear spin and no spin–orbit coupling.", "search": "The learned potential PET-MAD-S 1.6 proposed the structures: it dropped the atom on up to ten spots of each face (or of one, where they're alike) and put it at 16 random places in the sheet, all within 2.3 Å of the cell's middle, and relaxed 12 ways through, of which 1 had its minima relaxed in DFT. The minima and tops given here were then relaxed in r²SCAN+rVV10, with every atom free and the cell fixed, the tops by a climbing elastic band. The atom was also dropped on any of the usual sites that those lacked in r²SCAN+rVV10 itself. The path is the lowest over all those hops, which may be joined through copies by symmetry. Hops that looked far lower than the highest weren't climbed. No path was tried on which the atom stays behind in place of one of the sheet's, so a lower route may exist.", "lab_check": "The barriers are unchecked, as we found no measured one for a metal's passage through a known opening. Against related measurements, mostly on supported sheets or bulk crystals, r²SCAN+rVV10 missed two of our marks. Taking a top under the free atom's energy plus 0.3 eV as passable, it gave 4 of 5 reported outcomes (3 of them inferred with DFT's help), but not the only one that was blocked, Au at bilayer silica. For K on graphene it gave a binding 46% (0.46 eV) stronger, and a height just over 7% lower, than those on graphite, against marks of 25% and 7%. It met our marks on 6 bond lengths in graphene's holes (1.2% off on average; 4 are EXAFS fits of N-doped carbon powders) and on adatoms' sites and magnetism (5 of 6 right, but not Co's site).", "known_errors": "The search can miss a lower path or minimum. A second one, with other random starts and twice the effort, moved 5 of 58 random cases' barriers by over 0.1 eV: one down by 0.4 eV (53%), and four up by 8 to 14%. Another learned potential led DFT to a barrier over 0.1 eV lower in 2 of 27 (by 4 to 5%), and to such a deeper minimum in 1 of 28 (by 7% of its binding). Cells about twice as large moved 10 barriers by 0.05 eV on average (1.5% of their mean, but 45% of the smallest), and their binding energies by up to 7%, though the cases that depend most on the k-mesh weren't among them. In 4 cases VASP, on the same structures, differed by up to 0.02 eV in the barrier (at most 8%) and up to 0.13 eV in the binding energy (29% of that one).", "definitions": "A minimum counts if the guest has pulled none of the sheet's atoms from its place, or else only where no other was found. A landing is the lowest such one that an atom dropped from that side relaxed into, which can lie within the sheet, or at which the proposed paths stopped at over 0.5 Å from the middle on that side, if the way from there has the same top. A barrier is the path's top over that landing, so it leaves out the energy to get away again afterwards. The binding energy is the free atom's and the empty sheet's, less that of the deepest minimum that counts, which needn't lie on the path. A height is over the sheet's middle plane, as that lies about the atom. The solid metal is bcc Li.", "empty_sheet": {"cell": "B36N36", "unstrained_lattice_constant_A": 2.499, "faces_are_alike": true, "widest_straight_channel_radius_to_the_nuclei_A": 1.44, "buckling_A": 0.01, "cell_moment_muB": {"r²SCAN+rVV10": 0.0, "HSE06+rVV10": 0.0, "rev-vdW-DF2": 0.0, "RPBE": 0.0}, "highest_filled_and_lowest_empty_level_from_the_upper_vacuum_eV": {"r²SCAN+rVV10": [-6.04, -0.84], "HSE06+rVV10": [-6.58, -1.03]}}, "free_atom_moment_muB": {"r²SCAN+rVV10": 1.0, "HSE06+rVV10": 1.0, "rev-vdW-DF2": 1.0, "RPBE": 1.0}, "energies": {"barrier_from_above_eV": {"r²SCAN+rVV10": 6.7, "HSE06+rVV10": 6.85, "rev-vdW-DF2": 6.71, "RPBE": 6.64}, "binding_energy_eV": {"r²SCAN+rVV10": 0.14, "HSE06+rVV10": 0.14, "rev-vdW-DF2": 0.18, "RPBE": -0.06}, "top_over_the_free_atom_eV": {"r²SCAN+rVV10": 6.56, "HSE06+rVV10": 6.72, "rev-vdW-DF2": 6.54, "RPBE": 6.71}, "deepest_minimum_over_the_solid_metal_eV": {"r²SCAN+rVV10": 1.48}, "top_over_the_solid_metal_eV": {"r²SCAN+rVV10": 8.18}}, "agreement": {"barrier_from_above": "The 4 functionals span 0.21 eV (3% of r²SCAN+rVV10's value), and agree on the sign.", "binding_energy": "The 4 functionals span 0.24 eV (171% of r²SCAN+rVV10's value), and differ in sign.", "top_over_the_free_atom": "The 4 functionals span 0.18 eV (3% of r²SCAN+rVV10's value), and agree on the sign."}, "rates": {"about": "log₁₀ of the passages a second of an atom at the upper landing, by Arrhenius's law with an assumed, and not calculated, attempt frequency of 10¹³ per second. It leaves out getting away on the far side, and the atom's leaving by easier ways.", "at_100_C": {"r²SCAN+rVV10": -77.5, "HSE06+rVV10": -79.5, "rev-vdW-DF2": -77.6, "RPBE": -76.7, "spread_in_decades": 2.8}, "at_400_C": {"r²SCAN+rVV10": -37.2, "HSE06+rVV10": -38.3, "rev-vdW-DF2": -37.2, "RPBE": -36.7, "spread_in_decades": 1.6}}, "landing_from_above": {"height_A": 2.47, "nearest_neighbours_A": {"N": [2.41]}, "guest_hirshfeld_moment_muB": 0.75, "guest_bader_charge_e": 0.18, "largest_move_of_a_sheet_atom_A": 0.12, "cell_moment_muB": {"r²SCAN+rVV10": 1.0, "HSE06+rVV10": 1.0, "rev-vdW-DF2": 1.0, "RPBE": 1.0}, "highest_filled_and_lowest_empty_level_from_the_upper_vacuum_eV": {"r²SCAN+rVV10": [-2.93, -1.73], "HSE06+rVV10": [-3.09, -1.75]}}, "top_of_the_path": {"height_A": 0.15, "nearest_neighbours_A": {"N": [1.55, 1.55, 1.59], "B": [1.66, 1.66, 1.69]}, "guest_hirshfeld_moment_muB": 0.05, "guest_bader_charge_e": 0.8, "largest_move_of_a_sheet_atom_A": 1.19, "cell_moment_muB": {"r²SCAN+rVV10": 1.0, "HSE06+rVV10": 1.0, "rev-vdW-DF2": 1.0, "RPBE": 1.0}, "highest_filled_and_lowest_empty_level_from_the_upper_vacuum_eV": {"r²SCAN+rVV10": [-3.42, -1.12], "HSE06+rVV10": [-3.81, -1.26]}, "energy_of_bending_the_sheet_alone_eV": 4.75}, "path": {"about": "From above to below, in r²SCAN+rVV10. Energies count from the landing from above, and the images' include the smearing's entropy.", "steps": [{"minimum_eV": 0.0, "height_A": 2.47, "nearest_neighbours_A": {"N": [2.41]}}, {"hop": "climbed", "top_eV": 6.7, "images_height_A": [2.47, 2.46, 1.83, 0.15, -1.1, -1.91, -2.38, -3.23, -2.47], "images_eV": [0.0, 0.05, 0.49, 6.7, 1.96, 0.43, 0.09, 0.01, 0.0], "images_cell_moment_muB": [1.0, 1.0, 1.0, 1.0, 1.0, 1.0, 1.0, 1.0, 1.0]}, {"minimum_eV": 0.0, "height_A": -2.47, "nearest_neighbours_A": {"N": [2.41]}}]}, "structures": {"about": "Cartesian positions in Å, from r²SCAN+rVV10, of the guest and of 24 of the sheet's atoms about its way.", "cell": [[14.996, 0.0, 0.0], [-7.498, 12.987, 0.0], [0.0, 0.0, 14.0]], "empty": ["B 0.00 1.44 0.00", "N 1.25 0.72 0.00", "B -1.25 3.61 0.00", "N 0.00 2.89 0.00", "B 2.50 -2.89 0.00", "B 1.25 -0.72 0.00", "N 2.50 -1.44 0.00", "B 2.50 1.44 0.00", "N 3.75 0.72 0.00", "B 1.25 3.61 0.00", "N 2.50 2.89 0.00", "B 3.75 -0.72 0.00", "N -3.75 0.72 0.00", "B -2.50 -2.89 0.00", "N -1.25 -3.61 0.00", "B -3.75 -0.72 0.00", "N -2.50 -1.44 0.00", "B -2.50 1.44 0.00", "N -1.25 0.72 0.00", "N -2.50 2.89 0.00", "B 0.00 -2.89 0.00", "N 1.25 -3.61 0.00", "B -1.25 -0.72 0.00", "N 0.00 -1.44 0.00"], "landing_from_above": ["Li 1.23 0.72 2.53", "B -0.01 1.45 0.03", "N 1.25 0.72 0.12", "B -1.25 3.61 0.00", "N 0.00 2.89 0.00", "B 2.50 -2.89 0.00", "B 1.25 -0.73 0.03", "N 2.50 -1.44 0.01", "B 2.51 1.45 0.03", "N 3.75 0.72 0.01", "B 1.25 3.61 0.01", "N 2.50 2.89 0.01", "B 3.75 -0.72 0.01", "N -3.75 0.72 0.00", "B -2.50 -2.89 0.00", "N -1.25 -3.61 0.00", "B -3.75 -0.72 0.00", "N -2.50 -1.44 0.00", "B -2.50 1.44 0.00", "N -1.25 0.72 0.01", "N -2.50 2.89 0.00", "B 0.00 -2.89 0.00", "N 1.25 -3.61 0.00", "B -1.25 -0.72 0.01", "N 0.00 -1.44 0.01"], "top_of_the_path": ["Li 0.00 0.10 0.62", "B 0.00 1.70 1.16", "N 1.42 0.72 0.71", "B -1.26 3.63 0.26", "N 0.00 2.98 0.51", "B 2.52 -2.91 0.00", "B 1.41 -0.76 0.44", "N 2.57 -1.48 0.16", "B 2.58 1.46 0.36", "N 3.79 0.72 0.09", "B 1.26 3.63 0.26", "N 2.52 2.90 0.27", "B 3.80 -0.72 0.04", "N -3.79 0.72 0.09", "B -2.52 -2.91 0.00", "N -1.26 -3.61 0.02", "B -3.80 -0.72 0.03", "N -2.57 -1.48 0.15", "B -2.58 1.46 0.36", "N -1.42 0.72 0.71", "N -2.52 2.90 0.26", "B 0.00 -2.90 0.14", "N 1.26 -3.61 0.02", "B -1.41 -0.76 0.44", "N 0.00 -1.48 0.39"]}, "run_times": ["relaxation with r²SCAN+rVV10 in our DFT code (2 atoms): 4 s on 8 vCPUs (AMD EPYC).", "starting structures, relaxed by the learned potential PET-MAD-S 1.6 (72 atoms): 69 s on 4 vCPUs (AMD EPYC).", "r²SCAN+rVV10 relaxations in our DFT code, with searches for lower electronic states, 7 runs (72 to 73 atoms): 25 to 108 s each on 16 vCPUs (AMD EPYC).", "a search for resting places and paths, by the learned potential PET-MAD-S 1.6 (73 atoms): 475 s on 8 vCPUs (AMD EPYC).", "r²SCAN+rVV10 climbing elastic band in our DFT code, with a search for lower electronic states at its top (73 atoms): 1,106 s on 16 vCPUs (AMD EPYC).", "single points in our DFT code, with searches for lower electronic states, by r²SCAN+rVV10, rev-vdW-DF2, RPBE, 4 runs (1 to 73 atoms): 37 to 114 s each on 16 vCPUs (AMD EPYC).", "HSE06+rVV10 single point in our DFT code, started from r²SCAN+rVV10's, with searches for lower electronic states, 3 runs (72 to 73 atoms): 15 to 20 s each on one H200.", "single points in our DFT code, with searches for lower electronic states, by r²SCAN+rVV10 (72 atoms): 26 s on 16 vCPUs (AMD EPYC).", "HSE06+rVV10 single point in our DFT code, started from r²SCAN+rVV10's, with searches for lower electronic states (1 atoms): 12 s on one H100.", "r²SCAN+rVV10 relaxation of the solid metal in our DFT code (1 atoms): 8 s on 8 vCPUs (AMD EPYC)."]}